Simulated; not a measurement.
{"formula": "La4Rh3Cu", "space_group": "Pmm2", "property": "Bader charges", "method": {"name": "r²SCAN, with Bader's analysis of the density", "program": "our DFT code", "known_error": "In our tests on over 100 crystals, our DFT code's and VASP's mean charges of an element differed by 0.01 e in the median, and by about 0.3 e at most, in perchlorates, where our DFT code's match a calculation with all the electrons."}, "notes": ["A Bader charge is not an oxidation state: in a salt it's usually smaller, and in an alloy it also counts how the atoms share the space.", "Our own script averages the atoms' charges, and gives any maximum of the density on a bond between two like atoms of a non-metal or metalloid to those atoms.", "Electrons between the atoms, as in an electride, count as an atom's unless the density has a maximum there."], "structure": {"cell": {"a": 3.986, "b": 4.365, "c": 11.021}, "sites": [["La", "1a", 0, 0, 0], ["La", "1b", 0, 0.5, 0.2804], ["La", "1c", 0.5, 0, 0.5006], ["La", "1d", 0.5, 0.5, 0.7675], ["Rh", "1a", 0, 0, 0.737], ["Rh", "1b", 0, 0.5, 0.5427], ["Rh", "1c", 0.5, 0, 0.2117], ["Cu", "1d", 0.5, 0.5, 0.0674]], "relaxed_in": "r²SCAN", "starting_structure": "a calculated one from the Alexandria database"}, "values": {"mean_charges_e": {"La": 1.27, "Rh": -1.4, "Cu": -0.91}, "mean_basin_volumes_Å3": {"La": 23.0, "Rh": 26.0, "Cu": 21.7}}, "ground_state": {"method": "r²SCAN", "program": "our DFT code", "energy_above_hull_meV_per_atom": 24, "magnetic_order": "none"}, "run_times": {"this_property": ["Our DFT code, r²SCAN single point with Bader charges (8 atoms, 432 k-points): 61 s on 4 vCPUs (AMD EPYC)."]}}